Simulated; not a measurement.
{"formula": "RbTlBr2", "space_group": "P4/mmm", "property": "refractive index and optical absorption", "method": {"name": "r²SCAN+rVV10 by independent particles, moved to HSE06's gap, without excitons, local fields, phonons or spin–orbit coupling", "program": "dft", "known_error": "In our tests on 54 crystals with direct gaps over 1.2 eV, it missed the refractive index measured below the gap by 3% on average, while Abbe numbers were about a quarter too high, and absorption near the edge was often only half the measured."}, "notes": ["If p, d or f levels of Tl form a band edge, spin–orbit coupling mixes them, which can shrink the spread between polarisations.", "The onsets share the error of HSE06's gap. In our tests on ten halides of Tl or Pb, HSE06 without spin–orbit coupling missed the measured gap by 0.3 eV on average, either way.", "In our tests on five halides of Tl or Pb, HSE06's gap with the coupling was 0.4 to 1.0 eV narrower than the measured one.", "The remaining notes are on the crystal's structure and ground state.", "Without spin–orbit coupling, the gap in r²SCAN+rVV10 of a halide of Tl or Pb is typically about 10% too narrow.", "With spin–orbit coupling a gap in r²SCAN+rVV10 is usually too narrow, so it needn't be nearer the real one than the gap without."], "caution": "Some of these results are doubtful; see the notes after them.", "values": {"refractive_index_at_long_wavelengths": 2.07, "electronic_permittivity": 4.28, "refractive_index_at_589_nm": 2.16, "birefringence_at_long_wavelengths": 0.003, "birefringence_at_589_nm": 0.007, "abbe_number": 15, "onset_of_direct_absorption_at_1_per_μm_eV": 3.61, "onset_above_band_gap_eV": 0.9, "onset_of_direct_absorption_at_10_per_μm_eV": 4.13, "direct_absorption_at_589_nm_per_μm": 0, "efficiency_of_an_ideal_solar_cell_0.5_μm_thick_by_direct_absorption_percent": 0.7}, "structure": {"cell": {"a": 5.658, "c": 4.007}, "sites": [["Rb", "1a", 0, 0, 0], ["Tl", "1c", 0.5, 0.5, 0], ["Br", "2e", 0, 0.5, 0.5]], "relaxed_in": "r²SCAN+rVV10", "starting_structure": "a calculated one from the Alexandria database"}, "ground_state": {"method": "r²SCAN+rVV10", "program": "dft", "energy_above_hull_meV_per_atom": 1, "magnetic_order": "none"}, "notes_on_the_results": {"notes": ["Every transition is moved up by 0.38 eV, which makes the least direct gap 3.47 eV, as in HSE06. The band gap in HSE06 is 2.71 eV, and without phonons nothing is absorbed between the two.", "The transition across r²SCAN+rVV10's least direct gap, at Z, is allowed: its Kane energy 2|p|²/m is 2.58 eV, as a mean over polarisations (0.00 across c and 7.7 along c).", "Some polarisation reaches 1 per μm at 3.50 eV, and at 3.65 eV all of them do, a spread of 0.14 eV. By axis, it is first reached at 3.65 eV across c and 3.50 eV along c.", "Up to 10 eV, the mean ε₂, smoothed by 0.1 eV, has a peak of 8.9 at 5.1 eV.", "Sunlight (AM1.5G) offers 3.9 mA/cm² above the band gap of 2.71 eV, of which a film 500 nm thick on a mirror, with no reflection at its front, absorbs 0.3 by direct transitions. With only the radiative loss of a perfect absorber with that gap, a film's efficiency would be 0.7%. With so indirect a gap a real film also absorbs with a phonon's help, as silicon does, and could be far more efficient.", "Spin–orbit coupling, which is left out, narrows the least direct gap by 0.38 eV, and may move the onsets by as much. A solar cell's efficiency could be far from this one."]}, "run_times": {"this_property": ["HSE06 single point with band energies (4 atoms, 64 k-points, bands at 1 k-point): 6 s on 16 vCPUs (AMD EPYC).", "r²SCAN+rVV10 single point with independent-particle optics (4 atoms, 175 k-points, 41 bands, k·p interpolation between the k-points): 11 s on 4 vCPUs (AMD EPYC).", "r²SCAN+rVV10 single point with independent-particle optics (4 atoms, 175 k-points, 1 k-point for the optics, 10 empty bands): 8 s on 4 vCPUs (Intel Xeon).", "Together these used 2.9 vCPU-minutes."]}}